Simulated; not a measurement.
{"formula": "Ba2Ag3AlSn4", "space_group": "P-4m2", "property": "surface energy and work function", "of": {"face": "(1 0 0)", "terminations": ["BaAgAlSn2, with BaAg2Sn2 at 2.35 Å beneath it as cut", "BaAg2Sn2, with BaAgAlSn2 at 2.35 Å beneath it as cut"]}, "method": {"name": "r²SCAN on a slab", "program": "dft", "known_error": "In our r²SCAN tests, work functions were 0.2 eV too low on average and up to 0.7 (37 faces of 16 crystals), and five elements' mean surface energies within 21% of measurement; compounds' are untested."}, "notes": ["The surface stress is rough: in our test on one face of a metal, it went from 0.8 to 1.9 N/m with the mesh and the thickness.", "The cut breaks 10.6 Ba–Sn (3.60 to 3.86 Å), 8.8 Ba–Ag (3.60 to 3.79 Å), 5.3 Ag–Sn (2.84 to 2.88 Å), 3.5 Ag–Al (3.32 Å), 3.5 Sn–Sn (3.32 Å), 1.8 Al–Sn (2.84 Å) and 1.8 Ba–Al (3.79 Å) bonds per nm², for the two new faces together.", "The slab's two sides differ, so its energy and stress are their means, and any pair of numbers is in the order of the terminations.", "The slab is bare and stoichiometric. A learned potential (PET-OMat) chose its cut and starting positions, from which r²SCAN relaxed it, with its middle held. A reconstruction may have been missed, and no other thickness was tried.", "The values leave out spin–orbit coupling."], "structure": {"cell": {"a": 4.7, "c": 12.071}, "sites": [["Ba", "2g", 0, 0.5, 0.2464], ["Ag", "1a", 0, 0, 0], ["Ag", "2g", 0, 0.5, 0.638], ["Al", "1b", 0.5, 0.5, 0], ["Sn", "1c", 0.5, 0.5, 0.5], ["Sn", "1d", 0, 0, 0.5], ["Sn", "2g", 0, 0.5, 0.8686]], "relaxed_in": "r²SCAN", "starting_structure": "a calculated one from the Alexandria database", "slab": {"atoms": 30, "thickness_A": 14.1, "surface_cell": {"a": 4.7, "b": 12.07, "gamma": 90.0}}}, "values": {"mean_surface_energy_J_per_m2": 0.68, "work_function_eV": [3.71, 3.68], "mean_tensile_surface_stress_averaged_over_directions_N_per_m": 1.5, "outer_atoms_move_out_from_slab_middle_A": [{"Ba": 0.03, "Ag": 0.08, "Al": -0.14, "Sn": 0.11}, {"Ba": 0.03, "Ag": {"least": -0.13, "greatest": 0.01}, "Sn": {"least": 0.06, "greatest": 0.19}}]}, "ground_state": {"method": "r²SCAN", "program": "dft", "energy_above_hull_meV_per_atom": 15, "magnetic_order": "none"}, "run_times": {"this_property": ["The learned potential PET-OMat, first guess at the structure, which DFT may not use (10 atoms): 6 s on 4 vCPUs (AMD EPYC).", "The learned potential PET-OMat, screening and relaxations of candidate slabs, 3 runs (at most 112 atoms): from 25 s (1 face) to 5.3 min (13 faces) on 16 vCPUs, summing to 6.2 min.", "r²SCAN relaxation in a fixed cell, 4 runs (cell with vacuum): from 18 s (10 atoms, 64 k-points, 4 steps) to 3.3 min (40 atoms, 18 k-points, 8 steps) on 16 vCPUs (Intel Xeon), summing to 6.0 min.", "r²SCAN single point, 7 runs: from 12 s (10 atoms, 864 k-points) to 2.2 min (40 atoms, 36 k-points, cell with vacuum) on 16 vCPUs (Intel Xeon), summing to 6.6 min.", "r²SCAN single point (10 atoms, 144 k-points, cell with vacuum): 74 s on 4 vCPUs (Intel Xeon).", "Together these used 5.1 vCPU-hours.", "These runs were for 4 cuts of its faces together."]}}